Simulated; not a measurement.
{"formula": "SrAu2Sn", "space_group": "Pnma", "property": "Bader charges", "method": {"name": "r²SCAN, with Bader's analysis of the density", "program": "our DFT code", "known_error": "In our tests on over 100 crystals, our DFT code's and VASP's mean charges of an element differed by 0.01 e in the median, and by about 0.3 e at most, in perchlorates, where our DFT code's match a calculation with all the electrons."}, "notes": ["A Bader charge is not an oxidation state: in a salt it's usually smaller, and in an alloy it also counts how the atoms share the space.", "Our own script averages the atoms' charges, and gives any maximum of the density on a bond between two like atoms of a non-metal or metalloid to those atoms.", "Electrons between the atoms, as in an electride, count as an atom's unless the density has a maximum there.", "The values leave out spin–orbit coupling."], "values": {"mean_charges_e": {"Sr": 1.45, "Au": -0.88, "Sn": 0.32}, "mean_basin_volumes_Å3": {"Sr": 19.4, "Au": 28.4, "Sn": 23.9}}, "structure": {"cell": {"a": 8.398, "b": 7.146, "c": 6.672}, "sites": [["Sr", "4c", 0.0205, 0.25, 0.1637], ["Au", "8d", 0.2023, 0.0532, 0.5642], ["Sn", "4c", 0.3896, 0.25, 0.8464]], "relaxed_in": "r²SCAN", "starting_structure": "a calculated one from the Alexandria database"}, "ground_state": {"method": "r²SCAN", "program": "our DFT code", "energy_above_hull_meV_per_atom": 30, "magnetic_order": "none"}, "run_times": {"this_property": ["Our DFT code, r²SCAN single point with Bader charges (16 atoms, 240 k-points): 14 s on 16 vCPUs (AMD EPYC)."]}}